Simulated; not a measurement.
{"formula": "Sr2PtGeN", "space_group": "P2_1/m", "property": "relaxed structure and formation energy", "method": {"name": "r²SCAN", "program": "our DFT code", "known_error": "On compounds other than oxides and halides in our tests, it missed measured formation enthalpies by 0.06 eV per atom and volumes by 1.6% on average. Its competing phases and elements may have used any of our builds. Put on one zero, their energies agreed within 0.13 meV per atom in nine of ten, but about one magnetic run in fifty ended in another state."}, "notes": ["The values with spin–orbit coupling rest on a further run, with no atom moved. All the others leave it out. In our tests on six compounds, our DFT code and VASP differed by 0.01 eV per atom on average in the coupling's effect on the formation energy.", "The hull is built from a list of measured and predicted phases of these elements, in the same method. Most of those were relaxed by a learned potential and then loosely by DFT, which in a few left the potential's cell as it was.", "In our tests the cohesive energies of 22 transition metals missed by 0.4 eV per atom on average, and a compound carries its elements' errors in proportion.", "The states at the Fermi level are averaged over about 0.1 eV.", "A label such as Sr1 counts that element's sites, in the structure's order.", "The formation energy is relative to fcc Sr (ferromagnetic in r²SCAN, unlike the real metal; the moments lower that metal by about 8 meV per Sr atom), fcc Pt, diamond Ge and N₂ molecules.", "Our list of phases has no other structure of this formula, so none was compared."], "values": {"formation_energy_eV_per_atom": -0.807, "energy_above_hull_meV_per_atom": 86, "cohesive_energy_eV_per_atom": 4.4, "band_gap_eV": 0.0, "states_at_fermi_level_per_eV_per_atom": 0.37, "unenhanced_sommerfeld_coefficient_mJ_per_K2_per_mol_of_atoms": 0.88, "density_g_per_cm3": 6.57, "volume_Å3_per_atom": 23.1, "magnetic_order": "none", "formation_energy_with_spin_orbit_eV_per_atom": -0.79, "band_gap_with_spin_orbit_eV": 0.0, "states_at_fermi_level_with_spin_orbit_per_eV_per_atom": 0.37, "dimensions_of_bonding": 3, "is_polar": false, "nearest_neighbours_Å": {"Ge–N": 1.85, "Pt–Ge": 2.38, "Sr–N": 2.52}, "neighbours": {"Sr1": "2 N at 2.80 Å (95° apart), 3 Ge (1 at 3.17 and 2 at 3.27 Å) and 3 Pt (1 at 3.19 and 2 at 3.50 Å)", "Sr2": "3 N (1 at 2.52 and 2 at 2.76 Å), 3 Pt (1 at 3.32 and 2 at 3.44 Å) and 2 Ge at 3.35 Å", "Pt": "2 Ge at 2.38 Å (121° apart) and 6 Sr at 3.19 to 3.50 Å", "Ge": "1 N at 1.85 Å, 2 Pt at 2.38 Å and 5 Sr (1 at 3.17, 2 at 3.27 and 2 at 3.35 Å)", "N": "1 Ge at 1.85 Å and 5 Sr (1 at 2.52, 2 at 2.76 and 2 at 2.80 Å) [NGeSr₅ octahedron, uneven bonds, angles 84 to 97°]"}, "shortest_distances_of_other_pairs_Å": {"Sr–Sr": 3.73}, "lowest_mixture_of_other_formulas": [{"formula": "Sr4GeN4", "space_group": "P2_1/c", "share_of_atoms": 0.45, "formation_energy_eV_per_atom": -0.789, "structure_is_from": "OQMD"}, {"formula": "SrPtGe", "space_group": "P2_13", "share_of_atoms": 0.45, "formation_energy_eV_per_atom": -0.996, "structure_is_from": "the Materials Project"}, {"formula": "SrPt", "space_group": "P6_3/mmc", "share_of_atoms": 0.1, "formation_energy_eV_per_atom": -0.902, "structure_is_by_analogy": true}], "energy_above_that_mixture_meV_per_atom": 86}, "structure": {"cell": {"a": 6.662, "b": 4.129, "c": 9.027, "beta": 111.56}, "sites": [["Sr", "2e", 0.1775, 0.25, 0.373], ["Sr", "2e", 0.2164, 0.25, 0.9716], ["Pt", "2e", 0.6691, 0.25, 0.2913], ["Ge", "2e", 0.5157, 0.25, 0.7288], ["N", "2e", 0.8113, 0.25, 0.8341]], "relaxed_in": "r²SCAN", "before_relaxation": {"source": "a calculated one from the Alexandria database", "space_group": "P2_1/m", "cell": {"a": 6.824, "b": 4.093, "c": 9.045, "beta": 111.5}, "sites": [["Sr", "2e", 0.1766, 0.25, 0.3775], ["Sr", "2e", 0.2136, 0.25, 0.9687], ["Pt", "2e", 0.6728, 0.25, 0.2908], ["Ge", "2e", 0.523, 0.25, 0.7286], ["N", "2e", 0.8131, 0.25, 0.8339]]}}, "notes_on_the_results": {"notes": ["DFT reaches this structure both by itself and after a learned potential has taken the relaxation's first steps. No distortion of lower symmetry was looked for, except any that an order of spins or orbitals brings, so the crystal may be unstable against one.", "Through its 2 N, Sr1 shares an edge with 1 Sr, and corners with 6 Sr (Sr–N–Sr 92 to 178°). Through its 3 N, Sr2 shares edges with 3 Sr, and corners with 6 Sr (Sr–N–Sr 92 to 178°). That count leaves out Pt and Ge.", "No moments survive from a start with parallel spins."]}, "run_times": {"relaxation_and_ground_state": ["The learned potential PET-MAD, first guess at the structure, which DFT may not use (10 atoms): 12 s on 4 vCPUs (AMD EPYC).", "Our DFT code, r²SCAN single point, 3 runs (10 atoms): from 13 s (140 k-points, light settings) to 18 s (36 k-points, spin-polarised) on 4 vCPUs (AMD EPYC), summing to 47 s.", "Our DFT code, r²SCAN single point, 2 runs (10 atoms): 11 s (378 k-points) and 11 s (140 k-points, spin-polarised, light settings) on 16 vCPUs (AMD EPYC).", "Our DFT code, r²SCAN relaxation, 2 runs (10 atoms): 7 s (60 k-points, 5 steps) and 20 s (168 k-points, 8 steps) on 16 vCPUs (AMD EPYC).", "Our DFT code, r²SCAN single point with band energies (10 atoms, 200 k-points, bands at 274 k-points): 17 s on 16 vCPUs (AMD EPYC).", "Our DFT code, r²SCAN single point with density of states (10 atoms, 96 k-points, 768-point k-mesh for the density of states): 10 s on 16 vCPUs (AMD EPYC).", "Our DFT code, r²SCAN+SOC single point with density of states (10 atoms, 96 k-points, 768-point k-mesh for the density of states): 40 s on 16 vCPUs (AMD EPYC).", "Together these used 35 vCPU-minutes."]}}